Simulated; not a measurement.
{"formula": "ScAl3", "space_group": "Pm-3m", "property": "relaxed structure and ground state", "method": {"name": "r²SCAN", "program": "dft", "in_general": "The crystal is relaxed with density functional theory in a plane-wave PAW code, using r²SCAN, a meta-GGA functional, with spin. DFT starts from a learned potential's guess (PET-MAD or PET-OMat) where that lies near the starting structure, and from the starting structure too where the guess goes far. A few collinear magnetic orders are tried wherever a moment survives, and the relaxation keeps the starting symmetry unless such an order lowers it. All this is at 0 K, for perfectly ordered crystals, without zero-point energy, spin–orbit coupling, a Hubbard U or long-range dispersion forces."}, "values": {"volume_Å3_per_atom": 17.05, "density_g_per_cm3": 3.06, "formation_energy_eV_per_atom": -0.481, "cohesive_energy_eV_per_atom": 4.18, "band_gap_eV": 0.0, "magnetic_order": "none"}, "structure": {"cell": {"a": 4.086}, "sites": [["Sc", "1a", 0, 0, 0], ["Al", "3c", 0, 0.5, 0.5]], "relaxed_in": "r²SCAN", "starting_structure": "a calculated one from the Materials Project", "before_relaxation": {"space_group": "Pm-3m", "cell": {"a": 4.088}, "sites": [["Sc", "1a", 0, 0, 0], ["Al", "3c", 0, 0.5, 0.5]]}}, "notes_on_the_results": {"notes": ["Relaxed ScAl₃: space group Pm-3m, 4 atoms in the primitive cell, 17.05 Å³ per atom, 3.06 g/cm³", "Neighbours: Sc has 12 Al at 2.89 Å [cuboctahedron]. Al has 4 Sc at 2.89 Å and 8 Al at 2.89 Å [cuboctahedron].", "Formation energy: −0.481 eV per atom, from hcp Sc (space group P6_3/mmc, ferromagnetic in r²SCAN, unlike the real metal; the moments lower it by about 40 meV per atom) and fcc Al (space group Fm-3m).", "Cohesive energy: 4.18 eV per atom, from free atoms. The elements' own are Sc 4.03, Al 3.59. The calculated values leave out spin–orbit coupling.", "Magnetism: no moments survive from a start with parallel spins.", "Band gap (r²SCAN): none, so it is a metal. The density of states at the Fermi level, averaged over about 0.1 eV, is 0.30 per eV per atom."]}, "run_times": {"this_calculation": ["r²SCAN single point, 3 runs (4 atoms): from 1 s (500 k-points, spin-polarised, light settings) to 5 s (128 k-points, spin-polarised) on 4 vCPUs (AMD EPYC), summing to 8 s.", "r²SCAN relaxation, 2 runs (4 atoms, 4 steps): 2 s (9×9×9 k-mesh) and 6 s (3,456 k-points) on 4 vCPUs (AMD EPYC).", "r²SCAN single point with band energies (4 atoms, 686 k-points, bands at 140 k-points): 2 s on 4 vCPUs (AMD EPYC).", "Together these used 72 vCPU-seconds."]}}